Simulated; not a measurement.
{"formula": "C4H9NO4S", "space_group": "Pc", "property": "relaxed structure and formation energy", "method": {"name": "r²SCAN+rVV10", "program": "dft", "known_error": "On molecular and organic crystals with hydrogen in our tests, none with a Hubbard U, it put 14 formation energies 0.1 eV per atom below their measured enthalpies, and made volumes 5% too small, on average. Its competing phases and elements may have used any of our builds. Put on one zero, their energies agreed within 0.13 meV per atom in nine of ten, but about one magnetic run in fifty ended in another state."}, "notes": ["The hull is built from a list of measured and predicted phases of these elements, in the same method. Most of those were relaxed by a learned potential and then loosely by DFT, which in a few left the potential's cell as it was.", "The formation energy leaves out zero-point energy, which matters with so much hydrogen, and in our tests those of compounds rich in N–H bonds lay 0.06 to 0.19 eV per atom below their measured enthalpies.", "The cohesive energy is relative to free atoms, and not to free molecules.", "An organic compound can lie far above the hull and still keep, since its bonds change only over high barriers.", "The groups are judged by their atoms' distances, and leave out bonds to metals.", "A label such as C1 counts that element's sites, in the structure's order.", "The formation energy is relative to graphite, H₂ molecules, O₂ molecules, N₂ molecules and orthorhombic S₈.", "Our list of phases has no other structure of this formula, so none was compared.", "In a crystal of molecules, the gap in r²SCAN+rVV10 was typically 35 to 45% narrower than by G₀W₀ in our tests."], "structure": {"cell": {"a": 6.781, "b": 4.778, "c": 12.152, "beta": 117.74}, "sites": [["C", "2a", 0, 0.0154, 0], ["C", "2a", 0.1924, 0.1767, 0.5185], ["C", "2a", 0.6147, 0.1656, 0.2205], ["C", "2a", 0.8113, 0.0177, 0.7419], ["H", "2a", 0.0575, 0.1479, 0.0826], ["H", "2a", 0.2977, 0.3577, 0.7655], ["H", "2a", 0.3454, 0.1835, 0.8967], ["H", "2a", 0.3687, 0.4611, 0.3983], ["H", "2a", 0.4361, 0.4712, 0.1199], ["H", "2a", 0.5527, 0.3327, 0.8787], ["H", "2a", 0.7605, 0.1486, 0.6592], ["H", "2a", 0.8617, 0.1121, 0.494], ["H", "2a", 0.9502, 0.1128, 0.2507], ["O", "2a", 0.2317, 0.37, 0.5978], ["O", "2a", 0.2991, 0.1406, 0.4591], ["O", "2a", 0.5019, 0.1363, 0.2737], ["O", "2a", 0.579, 0.3591, 0.136], ["N", "2a", 0.3898, 0.3545, 0.8608], ["S", "2a", 0.9029, 0.2555, 0.871]], "relaxed_in": "r²SCAN+rVV10", "before_relaxation": {"source": "a measured one from the Crystallography Open Database", "space_group": "Pc", "cell": {"a": 7.043, "b": 4.814, "c": 12.252, "beta": 117.91}, "sites": [["C", "2a", 0, 0.0062, 0], ["C", "2a", 0.1858, 0.1811, 0.5152], ["C", "2a", 0.6105, 0.1709, 0.2233], ["C", "2a", 0.8004, 0.0096, 0.7419], ["H", "2a", 0.0464, 0.104, 0.0712], ["H", "2a", 0.3093, 0.349, 0.774], ["H", "2a", 0.347, 0.199, 0.8898], ["H", "2a", 0.3531, 0.484, 0.3858], ["H", "2a", 0.439, 0.433, 0.1268], ["H", "2a", 0.521, 0.307, 0.8798], ["H", "2a", 0.753, 0.14, 0.6667], ["H", "2a", 0.8793, 0.101, 0.499], ["H", "2a", 0.9108, 0.11, 0.2505], ["O", "2a", 0.2349, 0.3681, 0.5983], ["O", "2a", 0.2772, 0.1504, 0.4503], ["O", "2a", 0.5117, 0.1472, 0.2814], ["O", "2a", 0.5665, 0.3545, 0.1347], ["N", "2a", 0.3796, 0.3442, 0.8593], ["S", "2a", 0.8968, 0.2442, 0.8715]]}}, "values": {"formation_energy_eV_per_atom": -0.625, "energy_above_hull_meV_per_atom": 98, "cohesive_energy_eV_per_atom": 4.37, "band_gap_eV": 4.35, "gap_is_direct": false, "least_direct_gap_eV": 4.57, "density_g_per_cm3": 1.59, "volume_Å3_per_atom": 9.17, "magnetic_order": "none", "covalent_groups_of_non_metals_per_formula_unit": {"C4H5O4S": 1, "NH4": 1}, "dimensions_of_bonding": 0, "is_polar": true, "nearest_neighbours_Å": {"H–N": 1.03, "H–O": 1.04, "C–H": 1.09, "C–O": 1.22, "C–S": 1.8}, "neighbours": {"C1 and C4": "2 H at 1.09 Å (108° apart), 1 C at 1.51 to 1.52 Å and 1 S at 1.80 Å (C–C–S 116 to 117°)", "C2 and C3": "2 O at 1.22 to 1.32 Å (124° apart) and 1 C at 1.51 to 1.52 Å", "H1, H7, H8 and H9": "1 C at 1.09 Å", "H2, H3 and H4": "1 N at 1.03 Å, facing 1 O at 1.82 to 1.87 Å (N–H···O 160 to 174°)", "H5": "1 O at 1.04 Å, facing 1 O at 1.49 Å (O–H···O 179°)", "H6": "1 N at 1.03 Å, facing 1 S at 2.45 Å (N–H···S 167°)", "O1, O2 and O3": "1 C at 1.22 to 1.27 Å", "O4": "1 H at 1.04 Å and 1 C at 1.32 Å", "N": "4 H at 1.03 Å", "S": "2 C at 1.80 Å (101° apart)"}, "lowest_mixture_of_other_formulas": [{"formula": "H2O", "space_group": "R-3", "share_of_atoms": 0.395, "formation_energy_eV_per_atom": -1.067, "structure_is_from": "the Materials Project"}, {"formula": "(NH4)2SO4", "space_group": "Pna2_1", "share_of_atoms": 0.296, "formation_energy_eV_per_atom": -0.92, "structure_is_from": "the Materials Project"}, {"formula": "C", "share_of_atoms": 0.21}, {"formula": "(NH4)2S5", "space_group": "P2_1/c", "share_of_atoms": 0.099, "formation_energy_eV_per_atom": -0.3, "structure_is_from": "the Materials Project"}], "energy_above_that_mixture_meV_per_atom": 98}, "measured": ["Measured at 133 K: a = 7.043 Å, b = 4.814 Å, c = 12.252 Å and β = 117.91° (Maurin et al., Acta Crystallographica C, 2003; COD 2013647). The relaxed volume is 5.1% smaller. In the measured cell, the relaxed fractional coordinates put every atom but H within 0.13 Å of its measured place, and every H within 0.25 Å. A measured place of H is often rough, above all where it was found with X-rays, which hardly see H and put it too near the atom that it is bonded to.", "Measured: volume 9.66 Å³/atom (133 K, diffraction)."], "notes_on_the_results": {"notes": ["DFT reaches this structure both by itself and after a learned potential has taken the relaxation's first steps. No distortion of lower symmetry was looked for, except any that an order of spins or orbitals brings, so the crystal may be unstable against one.", "Its volume ends 5% smaller than in the measured structure from which it began. The calculation leaves out thermal and zero-point expansion.", "The strongest bonds, judged by their lengths, form separate C₄H₅O₄S and NH₄ groups, and the shortest contact between those is H–O at 1.49 Å. That joins two of one kind of part, and not parts of different kinds. Between atoms other than H it is O–O at 2.53 Å.", "The relaxed crystal is itself among the listed phases, and the Materials Project or the COD lists a sample in its space group.", "No moments survive from a start with parallel spins.", "The band gap is indirect, from Γ to the zone-boundary point k = (0.5, 0.5, 0). The least direct gap lies at a point near k = (0, 0.16, 0). Here k is in the reciprocal axes of the conventional cell."]}, "run_times": {"relaxation_and_ground_state": ["The learned potential PET-MAD, first guess at the structure, which DFT may not use (38 atoms): 32 s on 4 vCPUs (AMD EPYC).", "r²SCAN+rVV10 single point, 2 runs (38 atoms, 32 k-points, spin-polarised): 12 to 16 s each on 16 vCPUs (AMD EPYC).", "r²SCAN+rVV10 relaxation, 3 runs (38 atoms): from 11 s (18 k-points, 9 steps) to 18 s (120 k-points, 2 steps) on 16 vCPUs (AMD EPYC), summing to 45 s.", "r²SCAN+rVV10 single point with band energies, 2 runs (38 atoms, 32 k-points): 12 s (bands at 19 k-points) and 21 s (bands at 85 k-points) on 16 vCPUs (AMD EPYC).", "Together these used 30 vCPU-minutes."]}}